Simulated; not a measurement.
{"formula": "La2YScS6", "space_group": "P2_1/c", "property": "electronic permittivity and Born charges", "method": {"name": "HSE06 perturbation theory, with the ions held, on the structure from r²SCAN", "program": "dft", "known_error": "In our tests of HSE06 on 19 crystals without moments, the electronic permittivity was typically 2% from the measured one, and at worst 35% too low."}, "notes": ["The indices and the reflectance, at normal incidence, hold well below the gap and above the vibrations, and the polarisability is by Clausius and Mossotti's relation. A single permittivity is a mean over directions, and the single index and the reflectance follow from the mean electronic permittivity. The principal indices are listed lowest first, and the birefringence is their spread.", "Tensors have x along a and y in the plane of a and b, and a Born tensor is that of the atom at its site's listed position, with a row for each direction of the field. An element's sites are numbered in the structure's order.", "The structure's stability wasn't tested in HSE06.", "The remaining notes are on the crystal's structure and ground state.", "The gap in r²SCAN is typically 20 to 30% too narrow, by our tests."], "caution": "Some of these results are doubtful; see the notes after them.", "structure": {"cell": {"a": 6.696, "b": 7.32, "c": 11.844, "beta": 123.84}, "sites": [["La", "4e", 0.2849, 0.0918, 0.7512], ["Y", "2a", 0, 0, 0], ["Sc", "2d", 0.5, 0, 0.5], ["S", "4e", 0.1272, 0.0435, 0.2576], ["S", "4e", 0.2519, 0.6831, 0.0639], ["S", "4e", 0.3914, 0.1943, 0.0655]], "relaxed_in": "r²SCAN", "starting_structure": "a calculated one from the Alexandria database"}, "values": {"electronic_permittivity": 6.19, "refractive_index": 2.49, "principal_refractive_indices": [2.467, 2.473, 2.523], "birefringence": 0.056, "reflectance_below_the_gap": 0.182, "electronic_polarisability_Å3_per_formula_unit": 36.5, "electronic_permittivity_tensor": [[6.11, 0, -0.01], [0, 6.36, 0], [-0.01, 0, 6.09]], "born_charges_e": [{"site": "La", "mean": 4.14, "tensor": [[4.2, -0.24, -0.04], [-0.02, 4.44, 0.09], [-0.01, 0.1, 3.77]]}, {"site": "Y", "mean": 4.0, "tensor": [[3.82, -0.43, 0.33], [-0.02, 4.21, 0.18], [-0.05, 0.07, 3.96]]}, {"site": "Sc", "mean": 4.0, "tensor": [[3.81, -0.36, -0.2], [-0.06, 4.22, -0.19], [0.03, -0.05, 3.96]]}, {"site": "S1", "mean": -2.74, "tensor": [[-2.68, -0.57, -0.11], [-0.71, -2.26, 0.03], [-0.1, 0.02, -3.27]]}, {"site": "S2", "mean": -2.7, "tensor": [[-2.74, 0.44, -0.14], [0.5, -3.15, 0.18], [-0.1, 0.19, -2.22]]}, {"site": "S3", "mean": -2.7, "tensor": [[-2.6, -0.41, 0.22], [-0.48, -3.25, 0.22], [0.22, 0.25, -2.24]]}]}, "ground_state": {"method": "r²SCAN", "program": "dft", "energy_above_hull_meV_per_atom": 12, "magnetic_order": "none"}, "notes_on_the_results": {"notes": ["Those differ slightly, which adds to the error of any difference between the runs, and can by itself fail a check.", "The field's k-mesh was a little too coarse. So HSE06's response is corrected by two thirds of the change that r²SCAN shows from that mesh to a converged one, since HSE06's electronic permittivity changed by about that share in our tests. Uncorrected, the mean electronic permittivity is 6.10."]}, "run_times": {"this_property": ["HSE06 single point (20 atoms, 12 k-points): 15 s on 16 vCPUs (AMD EPYC).", "HSE06 DFPT permittivity and Born charges with their ground state (20 atoms, 12 k-points): 13 min on 32 vCPUs (Intel Xeon).", "r²SCAN DFPT permittivity and Born charges with their ground state (20 atoms, 12 k-points): 86 s on 16 vCPUs (Intel Xeon).", "r²SCAN DFPT permittivity and Born charges with their ground state (20 atoms, 36 k-points, further k-points of its own for the field's response): 36 s on 16 vCPUs (AMD EPYC).", "Together these used 7.7 vCPU-hours."]}}